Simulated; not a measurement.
{"subject": "Segregation of Ru in place of Cu to the Σ5 (310)[001] symmetric tilt boundary of CuAl2 (θ phase)", "series": ["Guests in place of Cu at the Σ5 (310)[001] symmetric tilt boundary of CuAl2 (θ phase), in which the guest changes", "Ru in place of Cu at the grain boundaries of CuAl2 (θ phase), in which the boundary changes"], "method": "Plane-wave PAW r²SCAN, at a cutoff of 450 eV, with no spin–orbit coupling, zero-point energy or entropy. The periodic cell has 168 sites and one guest for every 0.91 nm² of the boundary, 9.6 Å from its images. Its size is fixed, and its second boundary, whose atoms are held, is 13.4 Å away. The learned potential PET-MAD proposed forms at the boundary from 24 starts. r²SCAN relaxed 3 of those forms, mostly the likeliest to be lowest. The perfect crystal, in a cell of 96 sites, was searched likewise. Throughout, the perfect crystal included, the guest replaces one Cu atom. It may prefer another sort of site, which isn't compared here. A guest beside a vacancy wasn't tried, and a large one may lie lower there. Relaxations ran to 0.015 eV/Å, looser than the program's default, on 4 k-points with a Gaussian smearing of 0.25 eV. Each energy is a single point on 23 k-points, at a smearing of 0.15 eV, with a search for lower electronic states, extrapolated to no smearing. In those the program solves a few k-points and interpolates to the rest, which isn't its default, and the search's trials take a coarser mesh. The other cells' meshes are about as dense. The other methods are such single points on r²SCAN's lowest structures, scaled to their own volume of CuAl2: PBEsol (360 eV, lengths × 1.0011) and RPBE (360 eV, lengths × 1.0199). Neighbours are an element's atoms up to 1.25 times as far as its nearest. A Bader charge is left out where the program warned that the basins are ill-defined. A segregation energy is a form's energy less that of the guest's lowest form in the perfect crystal, so a negative one means that the boundary binds it. Whether the guest would dissolve or precipitate isn't tested.", "known_errors": "In our tests on 6 cases in conducting compounds, twice the area moved the lowest segregation energy by 0.03 eV on average (3% of the mean size, and at most 0.05 eV), and the change in the work of separation by 0.02 eV on average (2% of the mean size, and at most 0.03 eV). Harder searches on other potentials found a form over 0.05 eV lower, in the bulk or at the boundary, in 1 of 20 random cases, and on the faces in 1 of 20. The wider cells were of NiAl, RuAl and TiN, the searches were in those, ZrN and TaN, and neither had a silicide or an antisite.", "lab_check": "Too few measurements could be compared to pass or fail our segregation energies in conducting compounds. Against the only one, a loosely measured free energy in NiAl, r²SCAN bound the guest too strongly, by 438% of the measured size.", "clean_boundary": {"method": "r²SCAN", "crystal": "θ phase", "sigma": 5, "disorientation_deg": 36.87, "energy_J_m2": 0.273, "excess_volume_A": 0.07, "work_of_separation_J_m2": 2.49, "roomiest_hole_radius_A": 1.96, "roomiest_hole_radius_in_the_bulk_A": 1.85, "repeat_in_coincidence_cells": 1, "found_by": "A search of 829 trials on interatomic potentials, ranked by the learned PET-MAD, varied the grains' slide, the boundary's number of atoms and its repeat, at the crystal's composition. r²SCAN relaxed the lowest candidates, and this is the lowest of those that ended soundly, or the simplest that ties with it."}, "in_the_perfect_crystal": [{"form": "in place of Cu", "r²SCAN": {"site_without_the_guest": {"neighbours": "2 Cu at a mean 2.40 Å and 8 Al at a mean 2.56 Å", "Voronoi_volume_A3": 12.1}, "guest_to_neighbours_A": {"Cu": [2.49, 2.49], "Al": [2.53, 2.53, 2.54, 2.54, 2.54, 2.54, 2.54, 2.54]}, "guest_Voronoi_volume_A3": 12.1, "largest_move_of_the_host_A": 0.09, "guest_Bader_charge_e": -4.13}}], "at_the_boundary": [{"form": "in place of Cu, 2.0 Å from the plane", "such_places_per_nm2": 8.78, "r²SCAN": {"site_without_the_guest": {"neighbours": "2 Cu at a mean 2.40 Å and 8 Al at a mean 2.57 Å", "Voronoi_volume_A3": 12.3}, "guest_to_neighbours_A": {"Al": [2.39, 2.51, 2.51, 2.53, 2.53, 2.54, 2.62, 2.65], "Cu": [2.44, 2.55]}, "guest_Voronoi_volume_A3": 12.1, "largest_move_of_the_host_A": 0.15, "guest_Bader_charge_e": -4.23, "segregation_energy_eV": -0.01}}, {"form": "in place of Cu, on the plane", "such_places_per_nm2": 4.39, "r²SCAN": {"site_without_the_guest": {"neighbours": "2 Cu at a mean 2.40 Å and 8 Al at a mean 2.57 Å", "Voronoi_volume_A3": 12.3}, "guest_to_neighbours_A": {"Cu": [2.48, 2.5], "Al": [2.51, 2.51, 2.51, 2.54, 2.54, 2.55, 2.55, 2.6]}, "guest_Voronoi_volume_A3": 12.2, "largest_move_of_the_host_A": 0.12, "guest_Bader_charge_e": -4.21, "segregation_energy_eV": -0.01}}], "lowest_form": {"segregation_energy_eV": {"r²SCAN": -0.01, "PBEsol": -0.02, "RPBE": -0.05}, "agreement": "In r²SCAN, PBEsol and RPBE the value is within 0.05 eV of zero."}, "cohesion": {"method": "The cell is parted at a cut whose work is within 3% of the least that was found for the clean boundary, by 13 Å of vacuum, with a dipole correction, and relaxed. The change in the work of separation is the guest's energy on the faces less that in its lowest form at the boundary (Rice and Wang's measure), so a positive one strengthens it and a negative one embrittles it. This is ideal brittle parting, with no plasticity, and it matters only as far as the guest gathers there. r²SCAN relaxed 1 of the potential's forms on the faces.", "lab_check": "Too few measurements could be compared to pass or fail our changes to cohesion in conducting compounds. r²SCAN had the right sign for 0 of 2 guests that mechanical tests find to strengthen NiAl's boundaries, or for 2 of 2 with the guest left where the cut finds it. No other compound was checked.", "with_the_guest_in_its_lowest_form_on_or_just_under_either_face": {"form": "in place of Cu, 2.1 Å beneath the outermost plane of a face that ends in Al and Cu", "r²SCAN": {"site_without_the_guest": {"neighbours": "2 Cu at a mean 2.40 Å and 8 Al at a mean 2.55 Å", "Voronoi_volume_A3": 12.1}, "guest_to_neighbours_A": {"Al": [2.48, 2.52, 2.53, 2.53, 2.53, 2.54, 2.54, 2.55], "Cu": [2.48, 2.5]}, "guest_Voronoi_volume_A3": 12.2, "largest_move_of_the_host_A": 0.13, "change_in_work_function_eV": -0.02, "segregation_energy_eV": 0.05}, "change_in_work_of_separation_eV_per_guest": {"r²SCAN": 0.06, "PBEsol": 0.07, "RPBE": 0.08}, "at_this_coverage": {"r²SCAN": {"J_m2": 0.01, "percent_of_the_clean_work": 0.4}}, "agreement": "The methods agree on the sign. In r²SCAN, PBEsol and RPBE it raises the work of separation of the boundary. They span 0.02 eV, or 25% of the largest."}, "with_the_guest_left_where_that_cut_finds_it": "the same form"}, "structure": {"about": "The lowest form at the boundary, relaxed in r²SCAN, in Å, from the guest outwards. The boundary is normal to z.", "cell": [[9.599, 0.0, 0.0], [-2.4, 9.489, 0.0], [0.0, 0.0, 26.702]], "atoms": "Ru 0.00 0.00 0.00; Al 1.27 -0.35 1.99; Cu -2.44 0.03 -0.06; Al 1.23 -2.17 -0.30; Al 1.20 2.19 0.31; Al -1.15 1.66 -1.53; Al -1.15 -1.53 -1.65; Al 1.21 0.28 -2.21; Cu 2.55 0.02 -0.01; Al -1.15 1.36 1.92; Al -1.11 -1.58 1.81; Cu 0.02 0.05 4.00; Al -3.57 -0.49 1.98; Al -3.59 -2.20 -0.31; Cu 0.04 3.74 1.97; Al -1.17 -0.30 -4.06; Al 1.25 -3.54 1.97; Al -1.17 -4.05 0.44; Al 1.24 -2.16 -3.43; Al -3.60 2.23 0.35; Cu 0.03 -3.82 -1.86; Al -1.16 4.08 -0.28; Al 1.23 3.48 -2.12; Al -3.59 0.28 -2.28; Cu 0.03 1.96 -3.79; Al 3.65 -1.54 -1.67; Al 3.65 1.67 -1.56; Al 3.66 1.39 2.00; Al 1.23 2.24 3.62; Al 3.62 -1.60 2.04; Cu -2.32 0.03 3.94; Cu 2.46 0.05 3.99; Cu -4.78 0.02 -0.02; Cu -2.35 3.70 1.96; Cu -2.35 -3.79 -1.83; Cu 2.43 3.71 1.95; Cu 2.43 -3.77 -1.84; Cu -2.36 1.94 -3.77; Cu 2.42 1.94 -3.76; Al 1.23 -2.16 4.22; Al -3.56 3.44 -2.11; Al -3.57 -3.52 1.97; Al -1.16 -3.97 3.44; Al -3.56 -2.17 -3.41; Al 3.64 -4.00 0.44; Al 3.63 4.04 -0.28; Al 3.63 -0.29 -4.04; Al -3.55 2.20 3.57; Al -1.16 -3.51 -4.10; Al 1.24 0.37 -5.39; Al -1.16 4.18 -3.52; Al -1.16 1.68 5.48; Al -1.17 -1.52 5.59; Al -3.57 -2.16 4.25; Al -1.18 4.07 4.20; Cu 0.04 -1.88 -5.67; Cu -4.78 0.04 3.97; Al 1.24 0.29 6.21; Cu -4.77 3.74 1.97; Cu -4.77 1.95 -3.78; Cu -2.36 -1.88 -5.66; Cu 4.83 -3.80 -1.84; Cu 2.45 -1.87 -5.66; Al 3.64 -4.03 3.49; Al -3.56 0.38 -5.40; Al 3.64 -3.52 -4.10; Al -1.16 2.23 -6.01; Al 1.24 3.58 -5.34; Al 3.64 4.18 -3.52; Al 3.64 1.68 5.49; Al 3.63 -1.52 5.59; Cu 0.03 -3.77 5.74; Al 3.63 4.07 4.20; Al 1.23 3.49 6.05; Al -3.55 0.29 6.18; Cu -2.36 -3.78 5.74; Al -1.15 -0.21 -7.18; Cu 2.43 -3.77 5.75; Al 1.25 -4.11 -5.93; Al -3.56 3.57 -5.34; Al 3.64 2.23 -6.01; Cu 4.84 -1.87 -5.65; Al 1.24 -2.15 7.35; Al -3.56 3.47 6.02; Cu 0.04 1.97 7.71; Al 1.26 1.60 -7.77; Al -3.55 -4.11 -5.93; Al 3.65 -0.21 -7.18; Al -1.15 -0.28 7.97; Al 1.26 -1.59 -7.88; Al -1.15 -3.40 -7.32; Cu -2.36 1.96 7.69; Cu 2.44 1.96 7.71; Cu 4.83 -3.78 5.76; Al -3.55 -2.15 7.34; Cu 0.06 3.86 -7.61; Al -1.17 4.20 7.42; Al -3.54 1.60 -7.78; Al 3.65 -0.29 7.97; Al -3.55 -1.59 -7.87; Al -1.16 -3.50 8.01; Cu -2.35 3.86 -7.60; Al 3.65 -3.39 -7.31; Cu 2.45 3.86 -7.60; Cu -4.76 1.96 7.70; Al 3.64 4.20 7.43; Al 1.24 0.38 9.31; Cu 0.09 0.04 -9.41; Al -1.14 2.24 -9.12; Al 3.64 -3.50 8.02; Cu -2.37 0.04 -9.41; Cu 2.43 0.04 -9.41; Cu -4.74 3.86 -7.61; Cu 0.05 -1.87 9.58; Al -3.56 0.38 9.31; Al 1.25 3.60 9.26; Cu -2.35 -1.87 9.58; Al -1.14 -2.15 -9.75; Al 1.26 -3.97 -9.15; Cu 2.45 -1.86 9.58; Al 3.65 2.25 -9.12; Al -1.15 2.24 9.93; Cu -4.71 0.04 -9.41; Al -3.55 3.59 9.26; Al -3.54 -3.97 -9.15; Al 3.66 -2.15 -9.75; Al 1.26 -4.10 9.85; Al 1.26 4.10 -9.88; Al 3.65 2.24 9.94; Cu 4.85 -1.87 9.58; Al -1.14 -0.20 11.09; Al -3.54 -4.10 9.85; Al -3.54 4.10 -9.88; Al -1.14 0.53 -11.39; Al 1.26 -1.31 -11.39; Al 1.26 1.68 -11.39; Al 3.66 -0.20 11.10; Al -1.15 -3.39 11.23; Al 1.26 1.60 11.69; Cu 0.06 -3.64 -11.39; Al 1.26 -1.58 11.79; Al 3.66 0.53 -11.39; Al -3.54 -1.31 -11.39; Al -1.14 3.60 -11.39; Al -3.54 1.68 -11.39; Cu 0.06 3.86 11.52; Cu -2.34 -3.64 -11.39; Cu 2.45 -3.64 -11.39; Al 3.66 -3.39 11.23; Al -3.54 1.60 11.69; Cu -2.35 3.86 11.52; Cu 2.45 3.86 11.53; Al -3.54 -1.58 11.79; Al 3.66 3.60 -11.39; Cu 4.86 -3.64 -11.39; Cu -4.74 3.86 11.52; Al -1.14 -2.15 -13.03; Al -1.14 2.25 13.04; Cu 0.09 0.04 13.32; Cu -2.37 0.04 13.32; Cu 2.43 0.04 13.32; Al 1.26 4.10 -12.91; Al 3.66 -2.15 -13.03; Al 1.26 -3.97 13.07; Al 3.66 2.25 13.04; Al -3.54 4.10 -12.91; Al -3.54 -3.97 13.07; Cu -4.71 0.04 13.32"}, "run_times": ["relaxations with the learned potential PET-MAD, which propose the guest's sites, 3 runs (96 to 168 atoms): 125 to 392 s each on 16 vCPUs (AMD EPYC, Intel Xeon).", "r²SCAN relaxation, 10 runs (96 to 168 atoms): 84 to 555 s each on 8 vCPUs (AMD EPYC, Intel Xeon).", "r²SCAN single point, with a search for lower electronic states, in the DFT code (96 atoms): 375 s on 8 vCPUs (AMD EPYC).", "r²SCAN single point, with a search for lower electronic states, in the DFT code (96 atoms): 22 s on one H200.", "PBEsol stresses of the perfect crystal, for its lattice, in the DFT code (6 atoms): 51 s on 16 vCPUs (AMD EPYC).", "PBEsol single point, with a search for lower electronic states, in the DFT code, 2 runs (96 atoms): 158 to 167 s each on 8 vCPUs (AMD EPYC).", "RPBE stresses of the perfect crystal, for its lattice, in the DFT code (6 atoms): 49 s on 16 vCPUs (AMD EPYC).", "RPBE single point, with a search for lower electronic states, in the DFT code, 2 runs (96 atoms): 138 to 205 s each on 8 vCPUs (AMD EPYC).", "r²SCAN single point, with a search for lower electronic states, in the DFT code, 2 runs (168 atoms): 719 to 861 s each on 16 vCPUs (AMD EPYC, Intel Xeon).", "r²SCAN single point, with a search for lower electronic states, in the DFT code, 3 runs (168 atoms): 28 to 43 s each on one H100.", "PBEsol single point, with a search for lower electronic states, in the DFT code, 2 runs (168 atoms): 23 s each on one H100.", "PBEsol single point, with a search for lower electronic states, in the DFT code, 2 runs (168 atoms): 178 to 584 s each on 16 vCPUs (AMD EPYC, AMD EPYC 9R45).", "RPBE single point, with a search for lower electronic states, in the DFT code, 2 runs (168 atoms): 19 to 25 s each on one H100.", "RPBE single point, with a search for lower electronic states, in the DFT code, 2 runs (168 atoms): 336 to 449 s each on 16 vCPUs (AMD EPYC, Intel Xeon 6975P-C).", "r²SCAN relaxation (168 atoms): 18 s on one H100."]}